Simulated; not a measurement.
{"formula": "Nd3NiGaS7", "space_group": "P6_3", "property": "lattice thermal conductivity", "of": {"temperature_K": 300}, "method": {"name": "the phonons' Boltzmann equation with three-phonon, four-phonon and isotope scattering but none by spins, and wave-like tunnelling between branches, on forces from r²SCAN", "program": "Our DFT code, phono3py 4.13 and FourPhonon 1.3, with our own scripts for the force constants", "known_error": "In our test of r²SCAN near 300 K on 44 crystals that are bonded in three dimensions, it lay typically 13% above single crystals' measured values and 50% above polycrystals', and one in ten was off by a factor of 2. None of those was a metal or a magnet, or held hydrogen."}, "notes": ["The crystal is taken as perfectly ordered, and any mixing of its elements on one kind of site, as in a solid solution, would usually lower the conductivity, and greatly if their masses differ widely.", "The conductivity is a mean over directions, for the perfect lattice as it is at 0 K, whether or not that survives to this temperature.", "The force constants were fitted to the forces in 58 randomly displaced supercells, with Born charges found by perturbation theory in our DFT code with PBEsol+U, on the crystal as relaxed in that, with a U of 6.2 eV on Ni.", "The forces are those of the antiferromagnetic state that was calculated, at 0 K. Heat that the spins carry is left out, and so is their scattering of phonons. That scattering would lower the lattice's part, above all where the spins are disordered. In our test at 300 K, MnF₂, MnO and MnTe, and NiO and Fe₂O₃ with a U, came out at 0.7 to 1.4 times their measured conductivities, but Cr₂O₃ at 3.4 times.", "The strongest bonds set the cubic forces' share, which says little of a loosely held atom.", "The carriers' medians are weighted by the heat that each mode carries, and that of the free path needn't be the product of the other two. These medians follow whichever modes still carry the heat, so more scattering can raise them.", "Branches are counted from the lowest at each wavevector.", "The phonons' mesh has 225 wavevectors, and a listed mode's share of the heat is that of all its equivalent wavevectors together. The modes nearest Γ also stand for the longer waves that the mesh misses, so their shares, and those of the lowest frequencies, depend on the mesh.", "Tunnelling between branches is in the conductivity, and is left out of the shares of the heat and of the medians.", "The 4f levels of Nd, which scatter phonons and hold heat in a real crystal, are left out.", "An element's sites are numbered in the order in which the structure lists them.", "The heat capacity and the diffusivity too are the vibrations' alone.", "Wavevectors q are in the reciprocal axes of the conventional cell.", "Our tests of these vibrations against measurement had no crystal with a partly filled 4f shell in the core.", "The remaining notes are on the crystal's structure and ground state.", "Nd is calculated as trivalent, with its 4f electrons held in the core, so their moment and levels are left out. Its PAW file is pslibrary's, regenerated with an added f projector that was set by agreement with VASP.", "r²SCAN can choose the wrong magnetic order, or give one to a crystal that really has none."], "caution": "The crystal's structure or ground state is in some doubt; see the notes after the results.", "values": {"conductivity_W_per_m_K": 1.7, "conductivity_by_axis_W_per_m_K": {"a": 1.3, "b": 1.3, "c": 2.4}, "isotopically_pure_conductivity_W_per_m_K": 1.7, "conductivity_in_100_nm_grains_W_per_m_K": 1.2, "conductivity_by_axis_within_one_100_nm_grain_W_per_m_K": {"a": 0.98, "b": 0.98, "c": 1.7}, "frequency_below_which_heat_is_carried_in_100_nm_grains_cm-1": {"50%": 43, "90%": 109}, "percent_of_heat_by_the_lowest_three_branches_in_100_nm_grains": 65, "lattice_thermal_diffusivity_mm2_per_s": 0.97, "isochoric_heat_capacity_MJ_per_m3_K": 1.74, "heat_carriers": {"median_free_path_nm": 34, "median_speed_km_per_s": 2.2, "median_lifetime_ps": 14, "percent_of_heat_capacity_that_carries_half_the_heat": 0.52}, "frequency_below_which_heat_is_carried_cm-1": {"50%": 36, "90%": 88}, "percent_of_heat_by_frequency_cm-1": {"0 to 40": 58, "40 to 60": 20, "60 to 80": 10, "80 to 100": 4, "100 to 120": 2, "120 to 140": 2, "over 140": 4}, "percent_of_heat_by_branch": {"1": 28, "2": 26, "3": 21, "4": 3, "5": 2, "6": 2, "7 to 72": 17}, "modes_that_carry_the_most_heat": [{"branch": 3, "at": "q = (0, 0, 1/9)", "equivalent_wavevectors": 2, "frequency_cm-1": 26, "speed_km_per_s": 4.3, "lifetime_ps": 59, "percent_of_heat": 7.7}, {"branch": 2, "at": "q = (1/5, 0, 1/9)", "equivalent_wavevectors": 12, "frequency_cm-1": 26, "speed_km_per_s": 2.4, "lifetime_ps": 25, "percent_of_heat": 6.6}, {"branch": 1, "at": "q = (1/5, 0, 0)", "equivalent_wavevectors": 6, "frequency_cm-1": 20, "speed_km_per_s": 2.4, "lifetime_ps": 35, "percent_of_heat": 5.8}, {"branch": 2, "at": "q = (1/5, 0, 0)", "equivalent_wavevectors": 6, "frequency_cm-1": 21, "speed_km_per_s": 2.6, "lifetime_ps": 29, "percent_of_heat": 5.4}, {"branch": 1, "at": "q = (1/5, 0, 1/9)", "equivalent_wavevectors": 12, "frequency_cm-1": 22, "speed_km_per_s": 2.1, "lifetime_ps": 27, "percent_of_heat": 5.2}, {"branch": 3, "at": "q = (1/5, 0, 1/9)", "equivalent_wavevectors": 12, "frequency_cm-1": 43, "speed_km_per_s": 3.2, "lifetime_ps": 12, "percent_of_heat": 5.2}, {"branch": 3, "at": "q = (1/5, 0, 0)", "equivalent_wavevectors": 6, "frequency_cm-1": 33, "speed_km_per_s": 3.3, "lifetime_ps": 17, "percent_of_heat": 5.2}, {"branch": 1, "at": "q = (1/5, 0, 2/9)", "equivalent_wavevectors": 12, "frequency_cm-1": 33, "speed_km_per_s": 2.4, "lifetime_ps": 17, "percent_of_heat": 3.4}], "heat_capacity_weighted_anharmonic_linewidth_percent_of_frequency": 2.1, "cubic_forces_at_classical_thermal_displacements_percent_of_harmonic": 18, "four_phonon_percent_of_heat_carrying_phonons_scattering": 4, "tunnelling_percent_of_conductivity": 12}, "structure": {"cell": {"a": 9.881, "c": 6.208}, "sites": [["Nd", "6c", 0.1554, 0.3757, 0], ["Ni", "2a", 0, 0, 0.3222], ["Ga", "2b", "1/3", "2/3", 0.4235], ["S", "2b", "1/3", "2/3", 0.7846], ["S", "6c", 0.0915, 0.5686, 0.2765], ["S", "6c", 0.0962, 0.2265, 0.5836]], "relaxed_in": "r²SCAN", "starting_structure": "a calculated one from the Materials Project"}, "ground_state": {"method": "r²SCAN", "program": "our DFT code", "energy_above_hull_meV_per_atom": 0, "magnetic_order_without_4f_moments": "antiferromagnetic"}, "notes_on_the_results": {"notes": ["The conductivity would be 4% higher without four-phonon scattering, and unchanged in the relaxation-time approximation.", "Our own correction for the longest sound waves, which phono3py's mesh samples poorly, gives 16% of the conductivity.", "The grains' walls are taken to scatter every phonon. The conductivity in grains includes 0.20 W/(m K) of tunnelling, which was calculated again with the walls' scattering added to the modes' widths. The values by axis within one grain include tunnelling.", "Tunnelling isn't calculated again for the mean values without four-phonon scattering and with one isotope of each element, but is held at 0.20 W/(m K).", "By the fitted force constants, the lowest optical mode at Γ is 46 cm⁻¹, moving the atoms mostly perpendicular to c, with 86% of its kinetic energy on Nd and 14% on S; and the lowest mode of the waves that double the cell, at M, is 38 cm⁻¹, moving the atoms mostly perpendicular to c, with 72% of its kinetic energy on Nd and 20% on S (12% on S2). Under 40 cm⁻¹ the fit can be off by tens of cm⁻¹, and can hide a weak instability. A mode can be low because its atoms are heavy, so these shares needn't show which atom is held most loosely.", "A separate calculation of its harmonic spectrum, by frozen waves, found no imaginary mode at its own wavevectors.", "The remaining notes are on the crystal's structure and ground state.", "Without a U, the gap in r²SCAN of a compound with moments on an open d shell can be several times too narrow."]}, "run_times": {"this_property": ["Drawing of randomly displaced supercells: 2 s on 4 vCPUs (AMD EPYC).", "Our DFT code, r²SCAN single point, 62 runs (spin-polarised): from 23 s (72 atoms, 3 k-points) to 3.6 min (120 atoms, 12 k-points) on 16 vCPUs (AMD EPYC), summing to 52 min.", "Our DFT code, PBEsol+U single point (24 atoms, 36 k-points, spin-polarised): 80 s on 4 vCPUs (AMD EPYC).", "Our DFT code, PBEsol+U single point (24 atoms, 96 k-points, spin-polarised): 52 s on 16 vCPUs (AMD EPYC).", "Our DFT code, PBEsol+U relaxation (24 atoms, 36 k-points, spin-polarised, 7 steps): 2.6 min on 16 vCPUs (AMD EPYC).", "Our DFT code, PBEsol+U single point with band energies, 3 runs (24 atoms, 96 k-points, spin-polarised): from 54 s (bands at 9 k-points) to 97 s (bands at 59 k-points) on 16 vCPUs (AMD EPYC), summing to 3.7 min.", "Our DFT code, PBEsol+U DFPT permittivity and Born charges with their ground state (24 atoms, 45 k-points, 288-point k-mesh for the field's response in a reduced basis, spin-polarised): 11 min on 32 vCPUs (Intel Xeon).", "phono3py and FourPhonon, phonon Boltzmann transport with three-phonon scattering and randomly sampled four-phonon processes, after a fit of force constants to given forces (24 atoms, 225 three-phonon q-points): 3.2 min on 16 vCPUs (AMD EPYC).", "Together these used 23 vCPU-hours."]}}